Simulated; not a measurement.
{"formula": "CaBi4S7", "space_group": "Cm", "property": "infrared spectrum", "method": {"name": "r²SCAN+rVV10, from the harmonic vibrations at Γ and the Born charges, with the response to a field in r²SCAN", "program": "dft", "known_error": "In our tests of r²SCAN on 200 measured infrared and Raman lines of 41 crystals, half of the frequencies were within 1.6% and nine in ten within 7%, soft ones worst, but no intensity was compared with a measurement."}, "notes": ["By symmetry, the optical modes are 22A′ + 11A″, seen in both Raman and infrared spectra.", "Only a few kinds of bond are examined in naming a mode's motion, so it may also stretch others.", "The lines are at their harmonic, transverse frequencies. Stability away from Γ wasn't calculated. Intensities are areas, averaged over directions and for a mole of the formula as it's written. A relative one has the largest as 100. Brackets give the direction of the field that is absorbed. Only the main shares of the kinetic energy are given.", "r²SCAN can greatly overstate the polar distortion of a salt of Pb or Bi, and the frequencies and the static permittivity may then be well off.", "The values leave out spin–orbit coupling.", "The remaining notes are on the crystal's structure and ground state.", "Without spin–orbit coupling, the gap in r²SCAN+rVV10 of a compound of Pb, Bi or Po can be far wider than the real one, as it is in PbTe and Bi₂Te₃.", "With spin–orbit coupling a gap in r²SCAN+rVV10 is usually too narrow, so it needn't be nearer the real one than the gap without."], "caution": "Some of these results are doubtful; see the notes after them.", "structure": {"cell": {"a": 13.419, "b": 3.987, "c": 11.855, "beta": 104.1}, "sites": [["Ca", "2a", 0, 0, 0], ["Bi", "2a", 0.1259, 0, 0.4453], ["Bi", "2a", 0.2505, 0, 0.8616], ["Bi", "2a", 0.425, 0, 0.5844], ["Bi", "2a", 0.767, 0, 0.1867], ["S", "2a", 0.0703, 0, 0.656], ["S", "2a", 0.1399, 0, 0.2152], ["S", "2a", 0.3804, 0, 0.072], ["S", "2a", 0.4801, 0, 0.3836], ["S", "2a", 0.6421, 0, 0.9705], ["S", "2a", 0.7868, 0, 0.4591], ["S", "2a", 0.8569, 0, 0.7868]], "relaxed_in": "r²SCAN+rVV10", "starting_structure": "a calculated one from the Alexandria database"}, "values": {"infrared_active_lines": 33, "strongest_line_cm-1": 84, "its_intensity_km_per_mol": 1875, "total_intensity_km_per_mol": 9614, "highest_polar_longitudinal_frequency_cm-1": 312, "lines": [{"frequency_cm-1": 9, "symmetry": "A″ (∥ b)", "relative_intensity": 7, "raman_active": true, "kinetic_energy": "Bi 85%"}, {"frequency_cm-1": 30, "symmetry": "A′ (⊥ b)", "relative_intensity": 2, "raman_active": true, "kinetic_energy": "Bi 72%, S 24%"}, {"frequency_cm-1": 40, "symmetry": "A″ (∥ b)", "relative_intensity": 0, "raman_active": true, "kinetic_energy": "Bi 95%"}, {"frequency_cm-1": 47, "symmetry": "A′ (⊥ b)", "relative_intensity": 7, "raman_active": true, "kinetic_energy": "Bi 90%"}, {"frequency_cm-1": 49, "symmetry": "A″ (∥ b)", "relative_intensity": 1, "raman_active": true, "kinetic_energy": "Bi 98%"}, {"frequency_cm-1": 59, "symmetry": "A′ (⊥ b)", "relative_intensity": 4, "raman_active": true, "kinetic_energy": "Bi 92%"}, {"frequency_cm-1": 69, "symmetry": "A′ (⊥ b)", "relative_intensity": 5, "raman_active": true, "kinetic_energy": "Bi 82%, S 18%"}, {"frequency_cm-1": 82, "symmetry": "A′ (⊥ b)", "relative_intensity": 22, "raman_active": true, "kinetic_energy": "Bi 49%, S 37%"}, {"frequency_cm-1": 84, "symmetry": "A″ (∥ b)", "relative_intensity": 100, "raman_active": true, "kinetic_energy": "S 48%, Bi 28%, Ca 24%", "motion": "stretches Bi–S"}, {"frequency_cm-1": 91, "symmetry": "A″ (∥ b)", "relative_intensity": 47, "raman_active": true, "kinetic_energy": "S 79%", "motion": "stretches Bi–S"}, {"frequency_cm-1": 93, "symmetry": "A′ (⊥ b)", "relative_intensity": 5, "raman_active": true, "kinetic_energy": "Bi 77%, S 19%"}, {"frequency_cm-1": 116, "symmetry": "A′ (⊥ b)", "relative_intensity": 5, "raman_active": true, "kinetic_energy": "Bi 60%, S 23%, Ca 17%"}, {"frequency_cm-1": 125, "symmetry": "A′ (⊥ b)", "relative_intensity": 43, "raman_active": true, "kinetic_energy": "S 60%, Bi 32%", "motion": "stretches Bi–S"}, {"frequency_cm-1": 155, "symmetry": "A′ (⊥ b)", "relative_intensity": 52, "raman_active": true, "kinetic_energy": "S 84%", "motion": "stretches Bi–S"}, {"frequency_cm-1": 164, "symmetry": "A″ (∥ b)", "relative_intensity": 34, "raman_active": true, "kinetic_energy": "S 83%, Ca 15%", "motion": "stretches Bi–S"}, {"frequency_cm-1": 178, "symmetry": "A′ (⊥ b)", "relative_intensity": 21, "raman_active": true, "kinetic_energy": "S 61%, Ca 21%, Bi 18%"}, {"frequency_cm-1": 180, "symmetry": "A″ (∥ b)", "relative_intensity": 0, "raman_active": true, "kinetic_energy": "S 99%", "motion": "stretches Bi–S"}, {"frequency_cm-1": 186, "symmetry": "A′ (⊥ b)", "relative_intensity": 44, "raman_active": true, "kinetic_energy": "S 69%, Ca 18%", "motion": "stretches Bi–S"}, {"frequency_cm-1": 192, "symmetry": "A″ (∥ b)", "relative_intensity": 28, "raman_active": true, "kinetic_energy": "S 77%, Ca 20%"}, {"frequency_cm-1": 202, "symmetry": "A′ (⊥ b)", "relative_intensity": 18, "raman_active": true, "kinetic_energy": "S 83%", "motion": "stretches Bi–S"}, {"frequency_cm-1": 215, "symmetry": "A′ (⊥ b)", "relative_intensity": 16, "raman_active": true, "kinetic_energy": "S 80%", "motion": "stretches Bi–S"}, {"frequency_cm-1": 223, "symmetry": "A″ (∥ b)", "relative_intensity": 0, "raman_active": true, "kinetic_energy": "S 98%", "motion": "stretches Bi–S"}, {"frequency_cm-1": 223, "symmetry": "A′ (⊥ b)", "relative_intensity": 24, "raman_active": true, "kinetic_energy": "S 72%, Ca 24%"}, {"frequency_cm-1": 230, "symmetry": "A′ (⊥ b)", "relative_intensity": 4, "raman_active": true, "kinetic_energy": "S 92%", "motion": "stretches Bi–S"}, {"frequency_cm-1": 232, "symmetry": "A″ (∥ b)", "relative_intensity": 0, "raman_active": true, "kinetic_energy": "S 99%", "motion": "stretches Bi–S"}, {"frequency_cm-1": 240, "symmetry": "A″ (∥ b)", "relative_intensity": 4, "raman_active": true, "kinetic_energy": "S 79%, Ca 21%", "motion": "stretches Ca–S and Bi–S"}, {"frequency_cm-1": 246, "symmetry": "A′ (⊥ b)", "relative_intensity": 4, "raman_active": true, "kinetic_energy": "S 91%", "motion": "stretches Bi–S"}, {"frequency_cm-1": 248, "symmetry": "A′ (⊥ b)", "relative_intensity": 2, "raman_active": true, "kinetic_energy": "S 89%"}, {"frequency_cm-1": 255, "symmetry": "A′ (⊥ b)", "relative_intensity": 4, "raman_active": true, "kinetic_energy": "S 84%"}, {"frequency_cm-1": 272, "symmetry": "A′ (⊥ b)", "relative_intensity": 2, "raman_active": true, "kinetic_energy": "S 93%", "motion": "stretches Bi–S"}, {"frequency_cm-1": 277, "symmetry": "A′ (⊥ b)", "relative_intensity": 0, "raman_active": true, "kinetic_energy": "S 96%", "motion": "stretches Bi–S"}, {"frequency_cm-1": 285, "symmetry": "A′ (⊥ b)", "relative_intensity": 2, "raman_active": true, "kinetic_energy": "S 83%", "motion": "stretches Bi–S"}, {"frequency_cm-1": 301, "symmetry": "A′ (⊥ b)", "relative_intensity": 6, "raman_active": true, "kinetic_energy": "S 84%"}]}, "ground_state": {"method": "r²SCAN+rVV10", "program": "dft", "energy_above_hull_meV_per_atom": 24, "magnetic_order": "none"}, "notes_on_the_results": {"notes": ["The Born charges, as means over directions and each element's atoms, are 2.50 for Ca, 5.10 for Bi and −3.27 for S. A line's dipole needn't follow from the mean Born charges, since their principal values run from 1.63 to 3.60 for Ca, from 2.81 to 7.22 for Bi and from −5.51 to −1.42 for S.", "The polar mode at 9 cm⁻¹ is so soft that a small error in the forces would move it far.", "The lowest vibration at Γ, at 9 cm⁻¹, is too near zero to tell whether the crystal would distort.", "In this method a strain lowers the structure's energy, so it is mechanically unstable, and these values are for it undistorted."]}, "run_times": {"this_property": ["r²SCAN+rVV10 finite-difference Γ-point phonons with their ground state, 2 runs (12 atoms): 3.3 min (80 k-points) and 11 min (320 k-points) on 16 vCPUs (AMD EPYC).", "r²SCAN DFPT permittivity and Born charges with their ground state (12 atoms, 80 k-points, further k-points of its own for the field's response): 94 s on 16 vCPUs (AMD EPYC).", "Together these used 4.1 vCPU-hours."]}}